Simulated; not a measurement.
{"formula": "PdP4", "space_group": "P2_1/c", "property": "orbital make-up of the electronic states", "method": {"name": "r²SCAN, with Löwdin's projections of the states", "program": "our DFT code", "known_error": "In our tests on 61 crystals, our DFT code and VASP agreed within 0.05 eV on a centre and 1 point on a share nine times in ten, but another choice of orbitals often changes a share by 10 to 60% of itself, and typically moves a centre by 0.1 eV, or by 0.3 for an early metal's d and 0.7 for a metal's p."}, "notes": ["Our DFT code projects the states on free atoms' orbitals, made orthogonal by Löwdin's method, and our own script averages over energy, so counts and shares are approximate.", "A shell's centre is the mean energy of the middle 80% of its filled states, over all its element's atoms, and its marks are the means around their 10% and 90% points. Its count includes its share of the bonds, so a formally empty shell has one too.", "Energies are from the Fermi level, and states are counted down to −12 eV, or −17 for P 3p. A shell may have gaps between its marks, so its centre is a mean and needn't be a level. Weight in a distant band can pull a mark far out, and the centre too.", "Densities of states are of both spins, and are converged to about 5%, except beside narrow peaks and in dips. Those at the Fermi level are averaged over about 0.1 eV, so beside a steep edge they take in its tail.", "The rest of the states lies in shells that aren't named, such as most elements' outer s, or in no orbital, as between the atoms. Most metals' empty p shells aren't projected on, so their neighbours' counts and shares take in part of that weight."], "values": {"filled_shells": {"Pd 4d": {"electrons_per_atom": 9.1, "centre_eV": -4.26, "lower_mark_eV": -6.2, "upper_mark_eV": -2.4}, "P 3p": {"electrons_per_atom": 3.4, "centre_eV": -5.34, "lower_mark_eV": -10.9, "upper_mark_eV": -2.1}}, "states_at_the_fermi_level_per_eV_per_atom": 0.47, "mean_states_per_eV_per_atom_in_ranges_from_the_fermi_level": {"−1.5 to 0 eV": 0.24, "−0.3 to 0 eV": 0.37, "0 to 0.3 eV": 0.48, "0 to 1.5 eV": 0.36}, "shares_at_the_fermi_level_percent": {"P 3p": 51, "Pd 4d": 26, "the rest": 23}, "states_at_the_fermi_level_per_eV_per_atom_of_its_element": {"Pd 4d": 0.62, "P 3p": 0.3}}, "structure": {"cell": {"a": 4.994, "b": 4.921, "c": 7.009, "beta": 99.54}, "sites": [["Pd", "2a", 0, 0, 0], ["P", "4e", 0.2297, 0.1938, 0.7505], ["P", "4e", 0.3901, 0.6367, 0.0864]], "relaxed_in": "r²SCAN", "starting_structure": "a calculated one, made by putting other elements into a structure from the Materials Project or the Crystallography Open Database and relaxing it with the learned potential PET-OMat"}, "ground_state": {"method": "r²SCAN", "program": "our DFT code", "energy_above_hull_meV_per_atom": 58, "magnetic_order": "none"}, "notes_on_the_results": {"notes": ["Within 1.5 eV of the Fermi level the density of states, per eV and atom and averaged over about 0.1 eV, is highest (0.48) at +0.05 eV. Within 1.5 eV of the Fermi level it is lowest (0.19) at −0.65 eV."]}, "run_times": {"this_property": ["Our DFT code, r²SCAN single point with density of states (10 atoms, 245 k-points, 1,820-point k-mesh for the density of states): 19 s on 16 vCPUs (AMD EPYC)."]}}